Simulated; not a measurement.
{"formula": "C9H15NO7", "space_group": "P2_1", "property": "electric field gradients and quadrupole couplings", "method": {"name": "r²SCAN+rVV10", "program": "dft", "known_error": "In our tests on 74 crystals, 83 quadrupole couplings of various elements lay typically 10% from the measured ones, and within 25% four times in five, though small ones can be far off."}, "notes": ["The gradients are for atoms at rest. Vzz is the tensor's principal value of largest size. A coupling is the size of eQVzz/h, for the isotope's tabulated quadrupole moment Q (Stone, IAEA, INDC(NDS)-0833, 2021). A site's number counts its element's sites in the structure's order.", "Our tests had no ²H, and no ¹⁴N in a molecule. Where water or a CH₃, NH₃ or NH₄ group turns, a measured coupling is an average, and can be far smaller.", "The remaining notes are on the crystal's structure and ground state.", "In a crystal of molecules, the gap in r²SCAN+rVV10 was typically 35 to 45% narrower than by G₀W₀ in our tests."], "caution": "Some of these results are doubtful; see the notes after them.", "values": {"sites": {"C1": {"Vzz_1e21_V_per_m2": 1.19, "asymmetry": 0.73}, "C2": {"Vzz_1e21_V_per_m2": 3.32, "asymmetry": 0.2}, "C3": {"Vzz_1e21_V_per_m2": 2.86, "asymmetry": 0.15}, "C4": {"Vzz_1e21_V_per_m2": 1.93, "asymmetry": 0.61}, "C5": {"Vzz_1e21_V_per_m2": 3.91, "asymmetry": 0.3}, "C6": {"Vzz_1e21_V_per_m2": 2.13, "asymmetry": 0.28}, "C7": {"Vzz_1e21_V_per_m2": 2.76, "asymmetry": 0.16}, "C8": {"Vzz_1e21_V_per_m2": -3.63, "asymmetry": 0.04}, "C9": {"Vzz_1e21_V_per_m2": 2.09, "asymmetry": 0.19}, "H1": {"Vzz_1e21_V_per_m2": 2.72, "asymmetry": 0.03, "isotope": "2H", "quadrupole_coupling_size_MHz": 0.188, "highest_NQR_line_MHz": 0.142}, "H2": {"Vzz_1e21_V_per_m2": 2.69, "asymmetry": 0.02, "isotope": "2H", "quadrupole_coupling_size_MHz": 0.186, "highest_NQR_line_MHz": 0.14}, "H3": {"Vzz_1e21_V_per_m2": 2.49, "asymmetry": 0.32, "isotope": "2H", "quadrupole_coupling_size_MHz": 0.172, "highest_NQR_line_MHz": 0.143}, "H4": {"Vzz_1e21_V_per_m2": 2.65, "asymmetry": 0.08, "isotope": "2H", "quadrupole_coupling_size_MHz": 0.183, "highest_NQR_line_MHz": 0.141}, "H5": {"Vzz_1e21_V_per_m2": 2.83, "asymmetry": 0.07, "isotope": "2H", "quadrupole_coupling_size_MHz": 0.196, "highest_NQR_line_MHz": 0.15}, "H6": {"Vzz_1e21_V_per_m2": 2.2, "asymmetry": 0.05, "isotope": "2H", "quadrupole_coupling_size_MHz": 0.152, "highest_NQR_line_MHz": 0.116}, "H7": {"Vzz_1e21_V_per_m2": 2.89, "asymmetry": 0.06, "isotope": "2H", "quadrupole_coupling_size_MHz": 0.2, "highest_NQR_line_MHz": 0.153}, "H8": {"Vzz_1e21_V_per_m2": 3.35, "asymmetry": 0.25, "isotope": "2H", "quadrupole_coupling_size_MHz": 0.231, "highest_NQR_line_MHz": 0.188}, "H9": {"Vzz_1e21_V_per_m2": 2.83, "asymmetry": 0.06, "isotope": "2H", "quadrupole_coupling_size_MHz": 0.196, "highest_NQR_line_MHz": 0.15}, "H10": {"Vzz_1e21_V_per_m2": 3.41, "asymmetry": 0.21, "isotope": "2H", "quadrupole_coupling_size_MHz": 0.236, "highest_NQR_line_MHz": 0.19}, "H11": {"Vzz_1e21_V_per_m2": 2.94, "asymmetry": 0.03, "isotope": "2H", "quadrupole_coupling_size_MHz": 0.203, "highest_NQR_line_MHz": 0.154}, "H12": {"Vzz_1e21_V_per_m2": 3.09, "asymmetry": 0.03, "isotope": "2H", "quadrupole_coupling_size_MHz": 0.214, "highest_NQR_line_MHz": 0.162}, "H13": {"Vzz_1e21_V_per_m2": 2.85, "asymmetry": 0.08, "isotope": "2H", "quadrupole_coupling_size_MHz": 0.197, "highest_NQR_line_MHz": 0.151}, "H14": {"Vzz_1e21_V_per_m2": 3.31, "asymmetry": 0.21, "isotope": "2H", "quadrupole_coupling_size_MHz": 0.228, "highest_NQR_line_MHz": 0.184}, "H15": {"Vzz_1e21_V_per_m2": 2.65, "asymmetry": 0.15, "isotope": "2H", "quadrupole_coupling_size_MHz": 0.183, "highest_NQR_line_MHz": 0.144}, "O1": {"Vzz_1e21_V_per_m2": -10.8, "asymmetry": 0.81, "isotope": "17O", "quadrupole_coupling_size_MHz": 6.71, "highest_NQR_line_MHz": 1.83}, "O2": {"Vzz_1e21_V_per_m2": 27.7, "asymmetry": 0.71, "isotope": "17O", "quadrupole_coupling_size_MHz": 17.2, "highest_NQR_line_MHz": 4.77}, "O3": {"Vzz_1e21_V_per_m2": 28.6, "asymmetry": 0.79, "isotope": "17O", "quadrupole_coupling_size_MHz": 17.7, "highest_NQR_line_MHz": 4.84}, "O4": {"Vzz_1e21_V_per_m2": 28.2, "asymmetry": 0.8, "isotope": "17O", "quadrupole_coupling_size_MHz": 17.4, "highest_NQR_line_MHz": 4.77}, "O5": {"Vzz_1e21_V_per_m2": -12.8, "asymmetry": 0.53, "isotope": "17O", "quadrupole_coupling_size_MHz": 7.92, "highest_NQR_line_MHz": 2.27}, "O6": {"Vzz_1e21_V_per_m2": 27.8, "asymmetry": 0.76, "isotope": "17O", "quadrupole_coupling_size_MHz": 17.2, "highest_NQR_line_MHz": 4.74}, "O7": {"Vzz_1e21_V_per_m2": 14.3, "asymmetry": 0.58, "isotope": "17O", "quadrupole_coupling_size_MHz": 8.83, "highest_NQR_line_MHz": 2.51}, "N": {"Vzz_1e21_V_per_m2": 2.3, "asymmetry": 0.53, "Vzz_axis": "towards a neighbouring C", "isotope": "14N", "quadrupole_coupling_size_MHz": 1.14, "highest_NQR_line_MHz": 1.0}}}, "structure": {"cell": {"a": 8.514, "b": 5.897, "c": 10.701, "beta": 94.97}, "sites": [["C", "2a", 0.0604, 0, 0.2885], ["C", "2a", 0.1419, 0.0541, 0.169], ["C", "2a", 0.1666, 0.2361, 0.4722], ["C", "2a", 0.1661, 0.0304, 0.4073], ["C", "2a", 0.2206, 0.287, 0.1782], ["C", "2a", 0.266, 0.2705, 0.5801], ["C", "2a", 0.2687, 0.8596, 0.454], ["C", "2a", 0.3666, 0.0977, 0.6258], ["C", "2a", 0.369, 0.8915, 0.5622], ["H", "2a", 0.0411, 0.6129, 0.71], ["H", "2a", 0.0144, 0.8271, 0.2799], ["H", "2a", 0.0532, 0.9232, 0.8336], ["H", "2a", 0.0554, 0.0495, 0.0875], ["H", "2a", 0.0866, 0.3703, 0.4381], ["H", "2a", 0.2185, 0.7168, 0.1562], ["H", "2a", 0.2668, 0.4297, 0.6307], ["H", "2a", 0.2694, 0.6429, 0.8753], ["H", "2a", 0.2694, 0.6968, 0.4064], ["H", "2a", 0.3074, 0.1555, 0.8557], ["H", "2a", 0.3055, 0.8975, 0.0621], ["H", "2a", 0.3598, 0.8967, 0.2126], ["H", "2a", 0.4478, 0.7572, 0.5979], ["H", "2a", 0.4768, 0.2251, 0.0674], ["H", "2a", 0.4754, 0.5049, 0.2399], ["O", "2a", 0.1319, 0.4582, 0.1765], ["O", "2a", 0.1703, 0.9006, 0.8441], ["O", "2a", 0.219, 0.1134, 0.904], ["O", "2a", 0.3479, 0.5272, 0.9028], ["O", "2a", 0.3683, 0.2916, 0.1922], ["O", "2a", 0.4492, 0.6621, 0.9891], ["O", "2a", 0.4573, 0.1385, 0.7343], ["N", "2a", 0.2633, 0.8812, 0.1488]], "relaxed_in": "r²SCAN+rVV10", "starting_structure": "a measured one from the Crystallography Open Database"}, "ground_state": {"method": "r²SCAN+rVV10", "program": "dft", "energy_above_hull_meV_per_atom": 324, "magnetic_order": "none"}, "notes_on_the_results": {"notes": ["By Löwdin's projections, N's p orbital along the axis of Vzz holds 1.26 electrons, and the two across it 1.41 each on average. These counts move charge from anions to cations, so they compare only between sites with like neighbours, and to about 0.03 electron. In our tests an imbalance of under 0.2 electron followed the gradient poorly.", "Where the asymmetry is near 1, Vzz's sign and axis say little."]}, "run_times": {"this_property": ["r²SCAN+rVV10 single point with electric field gradients (64 atoms, 80 k-points): 25 s on 16 vCPUs (AMD EPYC).", "r²SCAN+rVV10 single point (64 atoms, 80 k-points): 39 s on 16 vCPUs (AMD EPYC).", "Together these used 17 vCPU-minutes."]}}